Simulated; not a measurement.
{"title": "On amorphous HfO₂ with 6.7 F per nm², AlCl(CH₃)₂ hands one Cl to one Hf atom, and leaves with one of the surface's halogen atoms", "sort": "barrier of a ligand exchange", "process": "A model of a step in thermal atomic layer etching. Materials and reagents are varied systematically, so this pair needn't be a known or workable etch.", "equation": "F* + AlCl(CH₃)₂ → Cl* + AlF(CH₃)₂", "notation": "A star marks what is bound to the surface. Each gas is the one written molecule, though some would condense or form dimers, as those of Al and Ga do strongly.", "surface": "amorphous HfO₂ with 6.7 F per nm². The reacting atom is one of the top Hf atoms, chosen for its bonds to F. It starts with 5 F and 1 O as neighbours, of which 1 F is terminal. Only paths that hand the ligand to that atom were searched. A deeper search found a form 0.21 eV lower in r²SCAN+rVV10, from which no path was sought.", "series": [{"series": "On fluorides and fluorinated surfaces, AlCl(CH₃)₂ hands one Cl to a metal atom, and leaves with one of the surface's halogen atoms", "what_changes": "the surface", "here": "amorphous HfO₂ with 6.7 F per nm²"}, {"series": "On amorphous HfO₂ with 6.7 F per nm², a reagent hands one Cl to one Hf atom, and leaves with one of the surface's halogen atoms", "what_changes": "the reagent", "here": "AlCl(CH₃)₂"}, {"series": "On amorphous HfO₂ with 6.7 F per nm², a compound of Al hands one Cl to one Hf atom, and leaves with one of the surface's halogen atoms", "what_changes": "the ligands that stay", "here": "AlCl(CH₃)₂"}, {"series": "On amorphous HfO₂ with 6.7 F per nm², Al(CH₃)₂L hands one L to one Hf atom, and leaves with one of the surface's halogen atoms", "what_changes": "the ligand L", "here": "Cl"}], "method": {"slab": "The slab was cut from a glass that the learned potential PET-MAD-S 1.6 quenched from the melt, and that r²SCAN+rVV10 relaxed to zero stress. Its lower part is held, and carries three split water molecules. That potential placed the water, and annealed the slab, and r²SCAN+rVV10 then chose among several forms. The top's F atoms took the places of the hydroxyls from four split water molecules. For this record DFT relaxed all but the 49 held atoms of the slab's 97 (Hf₂₈H₆O₅₅F₈), in a periodic cell of 11.05 by 10.82 Å at 92° (1.19 nm²) that is 30 Å high.", "dft": "Plane-wave PAW DFT, with a cutoff of 570 eV (around which the plane waves fade out), the Γ point alone, Gaussian smearing of 0.02 eV and a dipole correction. Each gas is one molecule in a box, at the same cutoff. Structures were converged on r²SCAN+rVV10's own forces, to 0.03 eV/Å unless a doubt says otherwise, by our optimiser, in which a learned potential only chooses the next point. Each energy is then a single point with a search for lower electronic states, magnetic ones included. The values in HSE06-D3(BJ), rev-vdW-DF2, RPBE and ωB97M-V are such single points on r²SCAN+rVV10's structures, and not those methods' own minima or saddles. RPBE has no dispersion term, so can put a state that dispersion binds, as it does a large adsorbed molecule, far too high.", "search": "Paths were searched with the potential PET-MAD (PET-MAD-S 1.6, learned from r²SCAN without spin), with D3(BJ) added. From 11 choices of reacting atoms it relaxed 224 poses with the bonds half made, tried to climb from 40 of them to saddles, and drove the bonds from 20 other starts, and found 15 paths, repeats included. The choices were of these sorts: Al goes to a terminal F of the same Hf atom; Al goes to a bridging F of the same Hf atom; Al goes to a bridging F that isn't bonded to that Hf atom. 5 of the lowest paths were then tried in DFT. The record gives one that runs downhill from the gas if there is one, and otherwise the lowest, preferring those without side reactions. Each saddle has a negative curvature in DFT, and was followed down on both sides. A lower path, or another reaction altogether, may exist. Any barrier between the gas and the path's start wasn't searched for in DFT. Where a path's products lie above its saddle, it was ranked mostly by their energy in the potential. The potential also searched for deeper bound states, from about 30 starts in which the ligand had already passed. DFT relaxed the adsorbed complex from a given start, which came from a separate calculation of this gas's adsorption anywhere on this face. DFT relaxed the deeper bound state itself from a given start, which was adapted from a like gas's structure on this face.", "zero_point_terms": "They are harmonic, from the vibrations of 17 atoms at and around the reacting bonds, with all the others held.", "warnings": "The optimiser's points go through the program's interface for dynamics, which can warn of a trajectory's energy whenever the search jumps to an unrelated structure. A real change of electronic state at a given structure shows against its single point, and is then listed as a doubt."}, "known_errors": ["This sort missed our check against the temperatures at which chlorosilanes begin to exchange Cl for F on fluoride powders, which tests only an order. Over 14 cases, the path's highest point over the free reagent in r²SCAN+rVV10 put 16 of 22 like pairs (73%) in the measured order, where the mark was 75% and chance gives 50%. No other reagent or sort of surface was tested. Si(CH₃)₄, which doesn't react, lay above SiCl₄ on 5 of the 5 fluorides that have both values, where the mark was 5 of 6. No single step's measured barrier was found.", "A search with twice the effort and another seed led DFT to a highest saddle or a product over 0.1 eV lower in 8 of 28 repeated cases (by up to 1.19 eV), and to another sort of outcome in 3. On bare oxides alone, it found a lower one in 4 of 7. A finer k-mesh changed 14 cases' energies by 0.003 eV on average (0.4% of their mean size), and by at most 0.01.", "Molecules and crystals passed our check of the changes between like cases, against measured or tabulated enthalpies, which include the vibrations that these energies lack. r²SCAN+rVV10's mean errors, with their shares of the enthalpies' mean size, were 0.17 eV (5%) for 19 sublimations of halides, 0.10 eV (9%) for 13 gaseous dimers and adducts, 0.31 eV (33%) for 9 gas reactions that each exchange two to four F for Cl (half of it from InF₃ alone) and 0.33 eV (35%) for 4 reactions that form gaseous acetylacetonates. In the first two groups its values mostly lie above the enthalpies. On r²SCAN+rVV10's structures the four shares were 4, 8, 50 and 52% in HSE06-D3(BJ); 11, 10, 39 and 46% in rev-vdW-DF2; 43, 42, 41 and 53% in RPBE; 4, 5, 35 and 24% in ωB97M-V.", "Energies are electronic ones, extrapolated to no smearing, with no zero-point, thermal or entropy terms and no spin–orbit coupling. They hold for this slab and coverage, and the slab's size wasn't varied for this case."], "doubts": ["This is one patch of 1.2 nm² of one glass, whose sites differ from each other and from other patches'.", "Some of these results are doubtful; see the notes after them."], "reacting_bonds": {"site_and_mechanism": "Al goes to a terminal F of the same Hf atom", "bonds_to_form": ["Cl99–Hf55", "Al98–F97"], "bonds_to_break": ["Al98–Cl99"], "bonds_free_to_break_or_stay": ["F97–Hf55"]}, "outcome": "One saddle was found on the path. This path's largest rise is from the adsorbed complex to the products apart. Off this path, a larger rise is the leaving molecule's desorption (with any later settling of the surface), after the exchange, from the most strongly bound state that was found.", "values": [{"quantity": "barrier", "definition": "The energy of the saddle less that of the adsorbed complex. The path itself starts 0.41 eV above the latter, and no barrier between those two was calculated.", "eV": {"r²SCAN+rVV10": 0.75, "HSE06-D3(BJ)": 1.01, "rev-vdW-DF2": 0.82, "RPBE": 0.71, "ωB97M-V": 0.83}, "agreement": "The slab's 4 methods with dispersion span 0.26 eV, or 35% of r²SCAN+rVV10's value.", "zero_point_term_to_add_eV": {"r²SCAN+rVV10": 0.0}}, {"quantity": "saddle's energy from the gas", "definition": "The energy of the saddle less that of the reactants apart. It's negative where the saddle lies below the gas's level.", "eV": {"r²SCAN+rVV10": -1.28, "HSE06-D3(BJ)": -1.15, "rev-vdW-DF2": -0.86, "RPBE": 0.26, "ωB97M-V": -1.25}, "agreement": "The slab's 4 methods with dispersion agree on the sign, and span 0.42 eV, or 33% of r²SCAN+rVV10's value. RPBE, without dispersion, has the opposite sign to r²SCAN+rVV10.", "zero_point_term_to_add_eV": {"r²SCAN+rVV10": 0.06}}, {"quantity": "reverse barrier", "definition": "The energy of the saddle less that of the path's end.", "eV": {"r²SCAN+rVV10": 0.58, "HSE06-D3(BJ)": 0.76, "rev-vdW-DF2": 0.71, "RPBE": 1.13, "ωB97M-V": 0.64}, "agreement": "The slab's 4 methods with dispersion span 0.18 eV, or 31% of r²SCAN+rVV10's value.", "zero_point_term_to_add_eV": {"r²SCAN+rVV10": 0.02}}, {"quantity": "largest rise", "definition": "Each method's own largest rise from one state to a later one, between the reactants and the products, among the path's states that it calculated. In r²SCAN+rVV10 it's from the adsorbed complex to the products apart.", "eV": {"r²SCAN+rVV10": 2.06, "HSE06-D3(BJ)": 2.15, "rev-vdW-DF2": 1.7, "RPBE": 0.96, "ωB97M-V": 2.09}, "agreement": "The slab's 4 methods with dispersion span 0.45 eV, or 22% of r²SCAN+rVV10's value.", "zero_point_term_to_add_eV": {"r²SCAN+rVV10": -0.07}}, {"quantity": "adsorption energy", "definition": "The energy of the adsorbed complex less that of the reactants apart. It's negative where the gas binds. That state is a chemically bound adduct, with Al98–O76 formed.", "eV": {"r²SCAN+rVV10": -2.03, "HSE06-D3(BJ)": -2.16, "rev-vdW-DF2": -1.68, "RPBE": -0.45, "ωB97M-V": -2.09}, "agreement": "The slab's 4 methods with dispersion agree on the sign, and span 0.48 eV, or 24% of r²SCAN+rVV10's value. RPBE, without dispersion, has the same sign as r²SCAN+rVV10.", "zero_point_term_to_add_eV": {"r²SCAN+rVV10": 0.06}}, {"quantity": "reaction energy", "definition": "The energy of the products apart less that of the reactants apart. It's negative where the step releases energy. The surface after was relaxed from this path's end, and may not be in its lowest form.", "eV": {"r²SCAN+rVV10": 0.03, "HSE06-D3(BJ)": -0.01, "rev-vdW-DF2": 0.02, "RPBE": 0.09, "ωB97M-V": 0.01}, "agreement": "The slab's 4 methods with dispersion lie on both sides of zero, and span 0.04 eV.", "zero_point_term_to_add_eV": {"r²SCAN+rVV10": 0.0}}, {"quantity": "reaction energy before anything leaves", "definition": "The energy of the path's end less that of the reactants apart.", "eV": {"r²SCAN+rVV10": -1.86, "HSE06-D3(BJ)": -1.91, "rev-vdW-DF2": -1.57, "RPBE": -0.87, "ωB97M-V": -1.9}, "agreement": "The slab's 4 methods with dispersion agree on the sign, and span 0.34 eV, or 18% of r²SCAN+rVV10's value. RPBE, without dispersion, has the same sign as r²SCAN+rVV10.", "zero_point_term_to_add_eV": {"r²SCAN+rVV10": 0.05}}, {"quantity": "desorption energy of what leaves", "definition": "The energy of the products apart less that of the path's end. It includes the surface's relaxation afterwards, and no barrier to it was searched for.", "eV": {"r²SCAN+rVV10": 1.89, "HSE06-D3(BJ)": 1.9, "rev-vdW-DF2": 1.59, "RPBE": 0.96, "ωB97M-V": 1.9}, "agreement": "The slab's 4 methods with dispersion agree on the sign, and span 0.31 eV, or 16% of r²SCAN+rVV10's value. RPBE, without dispersion, has the same sign as r²SCAN+rVV10.", "zero_point_term_to_add_eV": {"r²SCAN+rVV10": -0.05}}, {"quantity": "reaction energy once the surface has settled", "definition": "The same equation's energy, with the surface after in the lowest form that was found for the ligand on that atom. It was relaxed by DFT, at a cutoff of 570 eV throughout, and no path to it was calculated. This record's doubts don't cover that form. It counts from the lower form of the starting surface, and not from the path's own. Any moves count from a rebuilt surface, 0.21 eV below the prepared one in r²SCAN+rVV10, in which the Hf atom has 5 F and 1 O as neighbours. An O and an F beside that atom have traded sites.", "eV": {"r²SCAN+rVV10": -0.02, "rev-vdW-DF2": -0.06, "RPBE": 0.06, "HSE06-D3(BJ)": -0.11, "ωB97M-V": -0.03}, "agreement": "The slab's 4 methods with dispersion agree on the sign, and span 0.09 eV."}, {"quantity": "energy of the deepest bound state that was found", "definition": "From the reactants apart. DFT relaxed it from a given start. The way into it wasn't calculated. In it the exchange is done, and the molecule that is to leave is still adsorbed. It has the bonds Hf55–Cl99 2.35, Hf74–F97 2.12, F77–Al98 1.83, F97–Al98 1.78, Al98–C100 1.93 and Al98–C104 1.96 Å.", "eV": {"r²SCAN+rVV10": -2.38, "HSE06-D3(BJ)": -2.42, "rev-vdW-DF2": -2.01, "RPBE": -1.12, "ωB97M-V": -2.34}, "agreement": "The slab's 4 methods with dispersion agree on the sign, and span 0.41 eV, or 17% of r²SCAN+rVV10's value. RPBE, without dispersion, has the same sign as r²SCAN+rVV10."}, {"quantity": "rise from that state", "definition": "The energy of the leaving gas and the surface after the step, less that state's. It is the leaving molecule's desorption (with any later settling of the surface), after the exchange, from the most strongly bound state that was found. It matters only if the molecule reaches that state. The other values count from the path's own states.", "eV": {"r²SCAN+rVV10": 2.41, "HSE06-D3(BJ)": 2.41, "rev-vdW-DF2": 2.03, "RPBE": 1.21, "ωB97M-V": 2.35}, "agreement": "The slab's 4 methods with dispersion span 0.38 eV, or 16% of r²SCAN+rVV10's value."}], "rate_constants": {"about": "log₁₀ of rates in s⁻¹ over one saddle at one site, by harmonic transition-state theory. Each takes its method's energies, and r²SCAN+rVV10's quantum vibrations of the atoms that the zero-point terms cover, with those under 50 cm⁻¹ raised to that. The spread is that of the methods with dispersion. It isn't the whole error, since tunnelling, other paths, anharmonic motion and the other atoms' entropy are left out. None is given where a barrier is too low for the theory, or from a molecule that the method binds by under 3kT. They haven't been checked against measurements, and aren't rates of growth or etching.", "tables": [{"of": "From the adsorbed complex over the saddle. The molecule can desorb instead, so this doesn't rank gases by how readily they react. The products lie above this saddle, so the whole step can be far slower.", "rates": [{"celsius": 150, "log10_per_second": {"r²SCAN+rVV10": 3.4, "HSE06-D3(BJ)": 0.3, "rev-vdW-DF2": 2.6, "RPBE": 3.9, "ωB97M-V": 2.4}, "spread_in_decades": 3.1}, {"celsius": 250, "log10_per_second": {"r²SCAN+rVV10": 5.1, "HSE06-D3(BJ)": 2.6, "rev-vdW-DF2": 4.5, "RPBE": 5.5, "ωB97M-V": 4.3}, "spread_in_decades": 2.5}, {"celsius": 350, "log10_per_second": {"r²SCAN+rVV10": 6.2, "HSE06-D3(BJ)": 4.1, "rev-vdW-DF2": 5.7, "RPBE": 6.6, "ωB97M-V": 5.6}, "spread_in_decades": 2.1}]}, {"of": "Backwards from the path's end over the saddle. The molecule can desorb instead, so this doesn't rank gases by how readily they react.", "rates": [{"celsius": 150, "log10_per_second": {"r²SCAN+rVV10": 4.4, "HSE06-D3(BJ)": 2.3, "rev-vdW-DF2": 2.9, "RPBE": -2.1, "ωB97M-V": 3.6}, "spread_in_decades": 2.1}, {"celsius": 250, "log10_per_second": {"r²SCAN+rVV10": 5.7, "HSE06-D3(BJ)": 4.0, "rev-vdW-DF2": 4.5, "RPBE": 0.4, "ωB97M-V": 5.1}, "spread_in_decades": 1.7}, {"celsius": 350, "log10_per_second": {"r²SCAN+rVV10": 6.6, "HSE06-D3(BJ)": 5.2, "rev-vdW-DF2": 5.6, "RPBE": 2.2, "ωB97M-V": 6.1}, "spread_in_decades": 1.4}]}]}, "notes": ["Where two minima follow each other on the path, the saddle between them wasn't located. They can differ in conformation or in bonding.", "Al98–Cl99 parted between intermediate 1 and the path's end, along a rough scan that rose by 0.01 eV at most and stayed below the highest saddle.", "The potential also found a route to the products apart with no saddle, whose top it puts at -0.1 eV, so the gas may be able to leave without crossing this one.", "The bond Al98–F97 is already made at the path's start, so the reagent is chemically bound there, and any barrier to that bond's forming is unknown."], "states": {"about": "All of these are r²SCAN+rVV10's, unless a key names another method. An atom's number is its place in the cell, and a bonded neighbour is any atom within about 1.3 times the sum of the covalent radii, which at a saddle can be a mere contact. Energies count from the surface before the step, with any arriving gas far away. An imaginary wavenumber is from DFT's curvature along a direction that the optimiser's model gave, so its size is a lower limit. A slab's gap and edges are those of the whole thin slab at its k-points, surface states and underside included, so they aren't the material's own. Where a molecule has no bound empty level, its LUMO is a state of its box. The dipole is the whole cell's, and is positive where its positive end is on top.", "in_order": [{"state": "the surface before the step", "is": "a minimum", "lengths_Å": {"F97–Hf55": 1.89}, "bonded_neighbours_Å": {"Hf55": "F97 1.89, F72 2.06, F96 2.09, F70 2.15, F94 2.16, O81 1.96", "F97": "Hf55 1.89"}, "bader_charges_e": {"Hf55": 2.81, "F97": -0.69}, "gap_eV": {"r²SCAN+rVV10": 4.34, "HSE06-D3(BJ)": 5.45}, "band_edges_from_the_vacuum_eV": {"r²SCAN+rVV10": {"highest_filled": -7.09, "lowest_empty": -2.74}, "HSE06-D3(BJ)": {"highest_filled": -7.78, "lowest_empty": -2.34}}, "dipole_e_Å": -0.4}, {"state": "the arriving gas", "is": "a molecule of AlC₂H₆Cl", "lengths_Å": {"Al98–Cl99": 2.11}, "bonded_neighbours_Å": {"Al98": "C104 1.94, C100 1.94, Cl99 2.11", "Cl99": "Al98 2.11"}, "bader_charges_e": {"Al98": 2.36, "Cl99": -0.85}, "homo_lumo_gap_eV": {"r²SCAN+rVV10": 5.82, "HSE06-D3(BJ)": 6.49}}, {"state": "the adsorbed complex", "is": "a minimum off the path, the lowest that was found with the gas whole, which may lie at another site", "energy_eV": -2.03, "lengths_Å": {"Al98–Cl99": 2.28, "Al98–O76": 1.88, "Cl99–Hf73": 2.66}, "bonded_neighbours_Å": {"Hf73": "O59 1.99, O63 2.02, O66 2.10, O76 2.29, O67 2.56, F77 2.09, Cl99 2.66", "O76": "Al98 1.88, Hf69 2.19, Hf60 2.21, Hf73 2.29", "Al98": "O76 1.88, C104 1.93, C100 1.97, Cl99 2.28", "Cl99": "Al98 2.28, Hf73 2.66"}, "bader_charges_e": {"Hf73": 2.71, "O76": -1.52, "Al98": 2.42, "Cl99": -0.8, "sum over the atoms from the gas": 0.1}, "gap_eV": {"r²SCAN+rVV10": 3.92, "HSE06-D3(BJ)": 4.93}, "dipole_e_Å": -0.55, "other_bonds_since_the_reactants": "Hf73–Cl99 and O76–Al98 formed"}, {"state": "the path's start", "is": "a minimum", "energy_eV": -1.62, "lengths_Å": {"Cl99–Hf55": 2.65, "Al98–F97": 1.82, "Al98–Cl99": 2.3, "F97–Hf55": 2.08}}, {"state": "the saddle", "is": "a saddle", "energy_eV": -1.28, "lengths_Å": {"Cl99–Hf55": 2.66, "Al98–F97": 1.81, "Al98–Cl99": 2.39, "F97–Hf55": 2.12}, "angles_deg": {"Al98–Cl99–Hf55": 80, "F97–Hf55–Cl99": 67, "Cl99–Al98–F97": 78, "Hf55–F97–Al98": 111}, "imaginary_wavenumber_per_cm": 71, "bonded_neighbours_Å": {"Hf55": "O81 1.94, F72 2.03, F96 2.09, F94 2.10, F97 2.12, F70 2.17, Cl99 2.66", "F97": "Al98 1.81, Hf55 2.12", "Al98": "F97 1.81, F95 2.34, C100 1.94, C104 2.00, Cl99 2.39", "Cl99": "Al98 2.39, Hf55 2.66"}, "bader_charges_e": {"Hf55": 2.78, "F97": -0.85, "Al98": 2.45, "Cl99": -0.78}, "gap_eV": {"r²SCAN+rVV10": 4.27, "HSE06-D3(BJ)": 5.33}, "dipole_e_Å": -0.32, "other_bonds_since_the_reactants": "Hf74–C104 and F95–Al98 formed"}, {"state": "intermediate 1", "is": "a minimum", "energy_eV": -1.34, "lengths_Å": {"Cl99–Hf55": 2.6, "Al98–F97": 1.82, "Al98–Cl99": 2.53, "F97–Hf55": 2.12}, "other_bonds_since_the_reactants": "Hf74–C104 and F95–Al98 formed"}, {"state": "the path's end", "is": "a minimum", "energy_eV": -1.86, "lengths_Å": {"Cl99–Hf55": 2.41, "Al98–F97": 1.79, "Al98–Cl99": 4.59, "F97–Hf55": 2.09}, "bonded_neighbours_Å": {"Hf55": "O81 2.01, F97 2.09, F70 2.09, F96 2.16, F94 2.17, F72 2.17, Cl99 2.41", "F97": "Al98 1.79, Hf55 2.09", "Al98": "F97 1.79, F95 1.81, C100 1.94, C104 1.94", "Cl99": "Hf55 2.41"}, "bader_charges_e": {"Hf55": 2.8, "F97": -0.85, "Al98": 2.47, "Cl99": -0.68}, "gap_eV": {"r²SCAN+rVV10": 3.86, "HSE06-D3(BJ)": 4.92}, "dipole_e_Å": -0.63, "other_bonds_since_the_reactants": "F95–Al98 formed, and Hf74–F95 parted"}, {"state": "the surface after the step", "is": "a minimum", "lengths_Å": {"Cl99–Hf55": 2.35}, "bonded_neighbours_Å": {"Hf55": "O81 1.94, F72 2.06, F96 2.09, F70 2.14, F94 2.15, Cl99 2.35", "Cl99": "Hf55 2.35"}, "bader_charges_e": {"Hf55": 2.73, "Cl99": -0.63}, "gap_eV": {"r²SCAN+rVV10": 4.35, "HSE06-D3(BJ)": 5.45}, "band_edges_from_the_vacuum_eV": {"r²SCAN+rVV10": {"highest_filled": -7.21, "lowest_empty": -2.86}, "HSE06-D3(BJ)": {"highest_filled": -7.9, "lowest_empty": -2.44}}, "dipole_e_Å": -0.48}, {"state": "the leaving gas", "is": "a molecule of AlC₂H₆F", "lengths_Å": {"Al98–F97": 1.66}, "bonded_neighbours_Å": {"F97": "Al98 1.66", "Al98": "F97 1.66, C104 1.94, C100 1.94"}, "bader_charges_e": {"F97": -0.89, "Al98": 2.41}, "homo_lumo_gap_eV": {"r²SCAN+rVV10": 6.15, "HSE06-D3(BJ)": 6.69}}]}, "structures": {"about": "Positions in Å of the reacting groups and the atoms that hold them, with the vacuum along +z. The minima and saddles are r²SCAN+rVV10's. The slab is periodic in its plane, so two bonded atoms may be printed a cell apart.", "the path's start": "Hf55 4.61 5.50 16.87; F70 6.74 5.35 16.74; F72 5.13 3.49 16.94; Hf74 4.63 1.61 15.93; O81 3.40 5.24 15.38; F94 3.12 7.06 17.10; F95 2.83 2.58 16.85; F96 5.50 7.12 15.85; F97 3.37 4.82 18.40; Al98 3.64 5.53 20.05; Cl99 5.40 6.67 19.11; C100 2.20 6.75 20.46; H101 1.27 6.22 20.70; H102 2.43 7.36 21.34; H103 1.99 7.43 19.63; C104 4.35 4.11 21.17; H105 3.57 3.38 21.44; H106 5.15 3.55 20.67; H107 4.76 4.49 22.10", "the saddle": "Hf55 4.60 5.62 16.79; F70 6.76 5.55 16.84; F72 5.12 3.67 16.61; Hf74 4.68 1.59 15.97; O81 3.45 5.38 15.24; F94 3.17 7.13 17.11; F95 2.80 2.48 16.91; F96 5.52 7.23 15.83; F97 3.00 4.67 17.80; Al98 3.60 3.37 18.91; Cl99 5.15 5.14 19.34; C100 2.22 3.16 20.25; H101 1.54 2.33 19.98; H102 2.63 2.91 21.23; H103 1.60 4.05 20.37; C104 4.88 1.86 18.71; H105 4.45 0.90 18.39; H106 5.84 2.04 18.21; H107 5.20 1.62 19.73", "the path's end": "Hf55 4.57 5.50 17.00; F70 6.54 5.07 16.47; F72 4.83 3.35 17.11; Hf74 4.77 1.56 15.93; O81 3.35 5.23 15.42; F94 3.12 7.11 17.10; F95 2.15 2.81 17.12; F96 5.51 7.10 15.91; F97 3.10 4.83 18.34; Al98 2.17 3.39 18.83; Cl99 5.57 6.47 18.96; C100 0.36 3.92 19.26; H101 -0.34 3.08 19.21; H102 0.27 4.34 20.26; H103 -0.01 4.68 18.56; C104 3.31 2.15 19.81; H105 3.06 1.11 19.56; H106 4.37 2.29 19.59; H107 3.20 2.25 20.89", "the deeper bound state": "Hf55 4.62 5.60 16.79; F70 6.78 5.66 16.94; F72 5.21 3.68 16.60; Hf74 4.56 1.68 15.96; F77 7.23 -0.29 17.05; O81 3.30 5.24 15.40; F94 3.17 7.16 17.03; F96 5.48 7.18 15.74; F97 5.43 1.35 17.86; Al98 7.05 0.89 18.44; Cl99 4.16 5.25 19.06; C100 6.90 -0.09 20.10; H101 7.84 -0.60 20.36; H102 6.66 0.56 20.94; H103 6.12 -0.86 20.05; C104 8.37 2.25 17.96; H105 9.35 1.80 17.75; H106 8.08 2.85 17.09; H107 8.54 2.95 18.77"}, "notes_on_the_results": {"doubts": ["The path's start lies 0.41 eV above the adsorbed complex. No path up to it was converged, so a higher saddle may lie there.", "In the adsorbed complex, from which the barrier counts, the gas is bonded to Hf73 and O76 and not to the reacting site. In r²SCAN+rVV10 0.41 eV of that value is its move from there to the path's start."]}, "run_times": ["search for a molecule's low forms with the learned potential OrbMol-v2, 2 runs (10 atoms): 18 to 21 s each on 8 vCPUs (AMD EPYC).", "search for the step's paths with the learned potential PET-MAD and D3(BJ) (107 atoms): 5,505 s on 16 vCPUs (AMD EPYC).", "r²SCAN+rVV10 relaxation, with the learned potential PET-MAD choosing the steps, 18 runs (97 to 107 atoms): 52 to 313 s each on 16 vCPUs (AMD EPYC, AMD EPYC 9755, Intel Xeon, Intel Xeon 6975P-C).", "r²SCAN+rVV10 single point, with a search for lower electronic states, 22 runs (97 to 107 atoms): 105 to 315 s each on 16 vCPUs (AMD EPYC, AMD EPYC 9755, Intel Xeon).", "r²SCAN+rVV10 relaxation of a molecule in the DFT code, with the learned potential PET-MAD choosing the steps, 3 runs (10 atoms): 19 to 32 s each on 8 vCPUs (AMD EPYC).", "r²SCAN+rVV10 single point of a molecule in the DFT code, with a search for lower electronic states, 5 runs (10 atoms): 26 to 54 s each on 8 vCPUs (AMD EPYC).", "r²SCAN+rVV10 search for saddles and their ends in the DFT code, with the learned potential PET-MAD choosing the steps (107 atoms): 1,543 s on 16 vCPUs (AMD EPYC).", "rev-vdW-DF2 single point of a molecule in the DFT code, with a search for lower electronic states, 4 runs (10 atoms): 18 to 40 s each on 8 vCPUs (AMD EPYC).", "RPBE single point of a molecule in the DFT code, with a search for lower electronic states, 4 runs (10 atoms): 11 to 19 s each on 8 vCPUs (AMD EPYC).", "HSE06-D3(BJ) single point of a molecule in the DFT code, with a search for lower electronic states, 4 runs (10 atoms): 29 to 44 s each on 8 vCPUs (AMD EPYC).", "ωB97M-V single point of a molecule in the DFT code, with a search for lower electronic states, 2 runs (10 atoms): 50 to 109 s each on 8 vCPUs (AMD EPYC).", "rev-vdW-DF2 single point, with a search for lower electronic states, 5 runs (97 to 107 atoms): 85 to 139 s each on 16 vCPUs (AMD EPYC, AMD EPYC 9755).", "RPBE single point, with a search for lower electronic states, 5 runs (97 to 107 atoms): 62 to 113 s each on 16 vCPUs (AMD EPYC, AMD EPYC 9755).", "HSE06-D3(BJ) single point, with a search for lower electronic states, 5 runs (97 to 107 atoms): 20 to 31 s each on one H100.", "ωB97M-V single point, with a search for lower electronic states, 5 runs (97 to 107 atoms): 49 to 63 s each on one H100.", "rev-vdW-DF2 single points on 4 structures in the DFT code, with a search for lower electronic states (107 atoms): 334 s on 16 vCPUs (AMD EPYC).", "RPBE single points on 4 structures in the DFT code, with a search for lower electronic states (107 atoms): 278 s on 16 vCPUs (AMD EPYC).", "HSE06-D3(BJ) single points on 4 structures in the DFT code, with a search for lower electronic states (107 atoms): 94 s on one H200.", "ωB97M-V single points on 4 structures in the DFT code, with a search for lower electronic states (107 atoms): 209 s on one H100.", "r²SCAN+rVV10 force constants by finite differences in the DFT code, 6 runs (97 to 107 atoms): 582 to 2,578 s each on 16 vCPUs (AMD EPYC, AMD EPYC 9755).", "r²SCAN+rVV10 force constants by finite differences in the DFT code, 2 runs (10 atoms): 241 to 424 s each on 8 vCPUs (AMD EPYC).", "search for bound states with the learned potential PET-MAD and D3(BJ), 2 runs (107 atoms): 289 to 477 s each on 16 vCPUs (AMD EPYC, AMD EPYC 9755).", "search for low forms with the learned potential PET-MAD and D3(BJ), 2 runs (92 to 97 atoms): 934 to 3,118 s each on 16 vCPUs (AMD EPYC).", "search for low forms with the learned potential PET-MAD and D3(BJ), 2 runs (92 to 97 atoms): 1,340 to 1,864 s each on 32 vCPUs (AMD EPYC, Intel Xeon).", "r²SCAN+rVV10 relaxation of a molecule in the DFT code, with the learned potential OrbMol-v2 choosing the steps, 2 runs (10 atoms): 19 to 28 s each on 16 vCPUs (AMD EPYC).", "a run of the DFT code that needed more memory, 2 runs (10 atoms): 33 to 49 s each on 8 vCPUs (AMD EPYC).", "ωB97M-V single point of a molecule in the DFT code, with a search for lower electronic states, 2 runs (10 atoms): 17 to 19 s each on one H200."]}